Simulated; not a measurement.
{"property": "cleavage", "host": "VSi2", "host_structure": "C40", "plane": "(1 0 -1 1)", "series": ["The cleavage of C40 VSi2", "The cleavage of C40 crystals on (1 0 -1 1)"], "definition": "The work of separation is the energy to part the crystal at a cut, per unit area, and so is the sum of the two new faces' energies. The rigid one moves the two sides apart with no atom relaxed, and the traction is its slope with the opening. The cut is the one with the lowest relaxed work that was found in the plane's own cell, and the lowest work also counts any wider cell that was searched. Griffith's toughness is the stress intensity at which a sharp mode-I crack on this plane releases the lowest work, by anisotropic elasticity in plane strain. It is given as a range over the directions of the crack's front. It leaves out lattice trapping and plastic flow, so a ductile metal's real toughness is far higher. The z axis is the plane's normal, so a slab's upper face is (1 0 -1 1).", "method": "r²SCAN in VASP 6.6.1 (a patched build), on 45 atoms that are 16.7 Å thick, in a cell of 4.53 × 7.78 Å at 73°, with about 12.5 Å of vacuum once they're apart. The learned potential PET-MAD ranked 21 cuts of the plane's own cell, and searched the lowest for other forms, in 184 relaxations from shakes and bursts of heat. No wider cell was searched. r²SCAN then relaxed the starts that are listed, and every value and structure here is DFT's. No atom was added or removed, and a reconstruction of a longer period would be missed. Proposed forms in which a layer peels off were left out, since in a metastable crystal they begin another phase. So were clean faces on which the search's heat or hard shakes had put an atom on another element's site, or sunk one metal below another, which takes diffusion. The slab's middle, with 11 of its atoms, was held as in the crystal. The rest was relaxed on 15 k-points, and the energy is on 45 k-points, with Methfessel–Paxton smearing of 0.2 eV and, where its faces differ, a dipole correction. A relaxation had that only if the slab has a gap and its two vacuum levels differ by over 1 eV. The closed cell has the same points in the plane, and its cut was opened by lengthening its third vector, with fewer points along that as it opens, which can move the curve's tail by up to 3% of the work. All values are from plane waves to 600 eV and the PAW datasets V_sv_GW and Si. Stresses were corrected for the basis's Pulay stress. Moments, parallel on each face, were tried on any d elements among the atoms that lose bonds. A magnetic state is given if it's over 4 meV lower, so where moments are just setting in, a traction can be too high by a few per cent of the peak. PBEsol, RPBE and r²SCAN+rVV10 repeated the key energies, and the traction at r²SCAN's peak, as single points on its structures, strained to their own lattices, but for r²SCAN+rVV10, which is on r²SCAN's. The other functionals had the starting moments of r²SCAN's magnetic states, and tried no others. Bader's charges are from critic2. Neighbours are listed out to 3.01 Å, or to 1.22 times the nearest one's distance if that is more, and gaps are those on the k-mesh. There is no spin–orbit coupling, zero-point motion or temperature.", "known_errors": "The main method missed its check against published measurements, most of them taken from abstracts or at second hand: Griffith's toughness was off by 64% (1.3 MPa√m) at the median of 12 measured planes of metallic crystals, and too low in 9, as plastic flow adds to the real one, and the order was right in 60% of the pairs whose measurements differ by over 30%. The plane of lowest toughness was one that is seen to cleave most readily in 36 of 47 crystals. In a sample of planes, a finer k-mesh or a thicker slab moved the work by under 1%, but by 3% where a face reconstructs deeply. Single points in a second code, our DFT code, on the same structures gave most works within 2%, and all within about 4%. With dispersion a slab still attracts its images: twice the vacuum raised such functionals' works by up to 0.013 J/m², which is 3% of a layered crystal's. A harder search of the wider cells was then added wherever a wider form competes, except in metallic elements, but such a plane may have a still lower one. The traction is that of the cut of the lowest rigid work, and on the learned potential another cut's peak is over 10% lower in 4% of planes.", "doubts": ["Some of these results are doubtful; see the notes after them."], "rigid_work_of_separation_J_per_m2": {"r2SCAN": 4.95, "PBEsol": 5.33, "RPBE": 4.35, "r2SCAN+rVV10": 5.48}, "relaxed_work_of_separation_J_per_m2": {"r2SCAN": 4.28, "PBEsol": 4.72, "RPBE": 3.74, "r2SCAN+rVV10": 4.82}, "agreement_on_the_lowest_work": "The methods span 1.08 J/m², or 25% of their mean size.", "peak_traction_GPa": {"r2SCAN": 35.9, "PBEsol": 36.2, "RPBE": 32.1, "r2SCAN+rVV10": 36.8}, "agreement_on_the_traction": "The methods span 4.7 GPa, or 13% of their mean size.", "opening_at_the_peak_r2SCAN_ang": 0.6, "Griffith_toughness_r2SCAN_MPa_sqrt_m": [1.28, 1.29], "stiffness_along_the_normal_r2SCAN_GPa": 395, "cut": {"bonds_broken_in_the_cell": "4 Si–Si of 2.46 Å, 4 V–Si of 2.49 Å, 2 Si–Si of 2.55 Å, 4 V–Si of 2.60 Å, 4 Si–Si of 2.65 Å, 2 V–Si of 2.65 Å", "outermost_atoms": "1 Si on both faces", "shape": "the sides interlock by 0.03 Å", "bonds_broken_per_nm2": 59.3, "rigid_work_per_broken_bond_r2SCAN_eV": 0.52}, "perfect_crystal_r2SCAN": {"space_group": "P6_222 (180)", "conventional_cell_to_which_the_indices_refer": {"a_ang": 4.531, "c_ang": 6.324, "gamma": 120.0}, "atoms": [{"element": "V", "neighbours_ang": "4 Si at 2.489, 4 Si at 2.600, 2 Si at 2.648", "bader_charge_e": 0.84}, {"element": "Si", "neighbours_ang": "2 Si at 2.464, 2 V at 2.489, 1 Si at 2.552, 2 V at 2.600, 1 V at 2.648, 2 Si at 2.649", "bader_charge_e": -0.42}]}, "rigid_opening_r2SCAN": {"columns": ["opening_ang", "energy_J_per_m2", "traction_GPa", "largest_moment_muB"], "rows": ["0 | 0.0 | 0.02 | –", "0.15 | 0.149 | 18.4 | –", "0.3 | 0.514 | 29.3 | –", "0.45 | 0.989 | 34.5 | 0.32", "0.6 | 1.52 | 35.9 | 0.36", "0.8 | 2.224 | 34.0 | 0.44", "1.05 | 3.012 | 28.6 | 0.56", "1.4 | 3.826 | 17.6 | 0.68", "1.9 | 4.379 | 6.35 | 0.66", "2.6 | 4.662 | 2.87 | 0.66", "3.6 | 4.855 | 1.16 | 0.66", "apart | 4.947 | – | 0.67"]}, "starts_on_the_coarser_mesh_r2SCAN": [{"start": "the rigid cut", "work_J_per_m2": 4.28, "ended": "as the one given"}, {"start": "the rigid cut", "cut": {"bonds_broken_in_the_cell": "2 Si–Si of 2.46 Å, 4 V–Si of 2.49 Å, 1 Si–Si of 2.55 Å, 4 V–Si of 2.60 Å, 4 Si–Si of 2.65 Å, 3 V–Si of 2.65 Å", "outermost_atoms": "1 Si on the upper face and 2 Si on the lower", "gap_between_its_atomic_planes_ang": 0.57}, "work_J_per_m2": 4.59}, {"start": "a shake of the best", "work_J_per_m2": 4.28}], "relaxed_slab_r2SCAN": {"work_function_eV": 4.73, "outermost_atoms_of_either_face": [{"element": "Si", "depth_ang": 0.0, "moved_outwards_ang": -0.11, "moved_sideways_ang": 0.66, "neighbours_ang": "1 Si at 2.350, 1 V at 2.486, 1 V at 2.509, 1 Si at 2.530, 1 V at 2.740", "bader_charge_e": -0.32}, {"element": "Si", "depth_ang": 0.5, "moved_outwards_ang": -0.01, "moved_sideways_ang": 0.04, "neighbours_ang": "1 Si at 2.481, 1 Si at 2.512, 1 Si at 2.530, 1 V at 2.552, 1 V at 2.590, 1 V at 2.612, 1 Si at 3.025", "bader_charge_e": -0.39}, {"element": "Si", "depth_ang": 1.0, "moved_outwards_ang": 0.0, "moved_sideways_ang": 0.17, "neighbours_ang": "2 V at 2.441, 1 Si at 2.486, 1 V at 2.557, 1 Si at 2.658, 1 V at 2.716", "bader_charge_e": -0.49}, {"element": "V", "depth_ang": 1.05, "moved_outwards_ang": -0.03, "moved_sideways_ang": 0.1, "neighbours_ang": "1 Si at 2.440, 1 Si at 2.454, 1 Si at 2.486, 1 Si at 2.509, 2 Si at 2.593, 1 Si at 2.631, 1 Si at 2.705, 1 V at 2.938", "bader_charge_e": 0.88}, {"element": "V", "depth_ang": 1.57, "moved_outwards_ang": 0.0, "moved_sideways_ang": 0.03, "neighbours_ang": "1 Si at 2.441, 2 Si at 2.464, 1 Si at 2.552, 2 Si at 2.585, 1 Si at 2.612, 1 Si at 2.626", "bader_charge_e": 0.86}], "structure": {"cell_ang": [[4.531, 0.0, 0.0], [2.266, 7.442, 0.0], [0.0, 0.0, 29.2]], "atoms_ang": ["V -1.083 -3.414 8.492", "Si -1.169 -0.924 8.576", "Si 2.267 1.871 8.944", "Si -1.200 -1.700 6.358", "Si 1.175 -2.757 9.626", "Si -2.295 0.525 6.860", "Si -3.256 -4.142 7.359", "V 1.053 -1.713 7.408", "V 0.004 1.146 7.932", "V 1.144 -1.369 11.824", "Si 1.100 1.119 11.829", "Si 4.531 3.906 12.345", "Si 1.164 -0.281 9.572", "Si 3.426 -0.676 12.946", "Si 0.014 2.564 10.142", "Si -1.147 -2.081 10.718", "V 3.385 0.434 10.700", "V 2.272 3.235 11.258", "V 3.398 0.695 15.155", "Si 3.370 3.184 15.169", "Si 6.797 5.984 15.683", "Si 3.426 1.788 12.919", "Si 5.692 1.393 16.280", "Si 2.266 4.639 13.515", "Si 1.105 -0.003 14.030", "V 5.664 2.486 14.044", "V 4.531 5.311 14.599", "V 5.651 2.747 18.499", "Si 5.649 5.262 18.481", "Si 9.076 8.059 19.057", "Si 5.692 3.857 16.253", "Si 7.961 3.462 19.627", "Si 4.531 6.717 16.854", "Si 3.366 2.061 17.370", "V 7.941 4.549 17.374", "V 6.803 7.388 17.941", "V 7.850 4.893 21.791", "Si 8.072 7.323 21.840", "Si 11.298 10.098 22.339", "Si 7.972 5.938 19.573", "Si 10.128 4.880 22.841", "Si 6.799 8.752 20.254", "Si 5.628 4.105 20.623", "V 10.244 6.595 20.707", "V 9.066 9.477 21.267"]}}, "notes_on_the_results": {"doubts": ["From either of two starts, a single point for PBEsol's value kept under half the moments of the state that it repeats, so it may be another magnetic state's.", "From either of two starts, a single point for RPBE's value kept under half the moments of the state that it repeats, so it may be another magnetic state's.", "r²SCAN gave the host's atoms at the faces moments of up to 0.67 μB, though the crystal isn't a magnet. It tends to overstate metals' magnetism."]}, "run_times": ["r²SCAN relaxation of the crystal, in VASP (9 atoms): 629 s on 32 vCPUs (AMD EPYC).", "a search of cuts and their faces on the learned potential PET-MAD (45 atoms): 675 s on 16 vCPUs (Intel Xeon).", "r²SCAN relaxation of a slab, in VASP, 2 runs (45 atoms): 2,984 to 3,132 s each on 32 vCPUs (Intel Xeon).", "r²SCAN trial of moments, in VASP (45 atoms): 2,203 s on 32 vCPUs (AMD EPYC).", "r²SCAN relaxation of a slab, from a shake, in VASP (45 atoms): 2,228 s on 32 vCPUs (AMD EPYC).", "r²SCAN single point of a slab, in VASP, 4 runs (45 atoms): 637 to 4,293 s each on 32 vCPUs (AMD EPYC).", "r²SCAN single point of the closed cell, in VASP (45 atoms): 1,454 s on 32 vCPUs (AMD EPYC).", "r²SCAN single point of a partly opened cut, in VASP, 10 runs (45 atoms): 1,313 to 6,928 s each on 32 vCPUs (AMD EPYC, Intel Xeon).", "PBEsol relaxation of the crystal, in VASP (9 atoms): 91 s on 32 vCPUs (AMD EPYC).", "PBEsol single point of the closed cell, in VASP (45 atoms): 613 s on 32 vCPUs (AMD EPYC).", "PBEsol single point of a slab, in VASP, 3 runs (45 atoms): 1,024 to 3,586 s each on 32 vCPUs (AMD EPYC, Intel Xeon).", "PBEsol single point of a partly opened cut, in VASP, 2 runs (45 atoms): 1,431 to 2,891 s each on 32 vCPUs (AMD EPYC, Intel Xeon).", "RPBE relaxation of the crystal, in VASP (9 atoms): 88 s on 32 vCPUs (Intel Xeon).", "RPBE single point of the closed cell, in VASP (45 atoms): 469 s on 32 vCPUs (AMD EPYC).", "RPBE single point of a slab, in VASP, 3 runs (45 atoms): 789 to 5,937 s each on 32 vCPUs (AMD EPYC, Intel Xeon).", "RPBE single point of a partly opened cut, in VASP, 2 runs (45 atoms): 1,530 to 3,728 s each on 32 vCPUs (AMD EPYC, Intel Xeon).", "r²SCAN+rVV10 single point of the closed cell, in VASP (45 atoms): 1,137 s on 32 vCPUs (AMD EPYC).", "r²SCAN+rVV10 single point of a slab, in VASP, 2 runs (45 atoms): 2,140 to 5,008 s each on 32 vCPUs (AMD EPYC).", "r²SCAN+rVV10 single point of a partly opened cut, in VASP (45 atoms): 3,095 s on 32 vCPUs (AMD EPYC).", "r²SCAN phonons and stiffness of the unstrained crystal, in VASP (36 atoms): 6,319 s on 32 vCPUs (AMD EPYC)."]}